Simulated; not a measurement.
{"formula": "CuAuZn2", "space_group": "Fm-3m", "property": "surface energy and work function", "of": {"face": "(1 1 1)", "terminations": ["Cu, with Zn at 0.88 Å beneath it as cut", "Zn, with Au at 0.88 Å beneath it as cut"]}, "method": {"name": "r²SCAN on a slab", "program": "dft", "known_error": "In our r²SCAN tests, work functions were 0.2 eV too low on average and up to 0.7 (37 faces of 16 crystals), and five elements' mean surface energies within 21% of measurement; compounds' are untested."}, "notes": ["The surface stress is rough: in our test on one face of a metal, it went from 0.8 to 1.9 N/m with the mesh and the thickness.", "The cut breaks 24.9 Cu–Zn (2.64 Å), 18.7 Cu–Au (3.05 Å), 18.7 Zn–Zn (3.05 Å) and 12.4 Au–Zn (2.64 Å) bonds per nm², for the two new faces together.", "The slab's two sides differ, so its energy and stress are their means, and any pair of numbers is in the order of the terminations.", "The slab is bare and stoichiometric. A learned potential (PET-OMat) chose its cut and starting positions, from which r²SCAN relaxed it, with its middle held. A reconstruction may have been missed, and no other thickness was tried.", "The values leave out spin–orbit coupling.", "The remaining notes are on the crystal's structure and ground state.", "A real form can lie above another if it is made at high pressure or temperature. DFT can also misrank two forms, as r²SCAN puts rutile above anatase, and hcp Co above bcc."], "values": {"mean_surface_energy_J_per_m2": 1.21, "work_function_eV": [4.38, 4.41], "mean_tensile_surface_stress_averaged_over_directions_N_per_m": 1.4, "outer_atoms_move_out_from_slab_middle_A": [{"Cu": -0.37}, {"Zn": -0.19}]}, "structure": {"cell": {"a": 6.094}, "sites": [["Cu", "4a", 0, 0, 0], ["Au", "4b", 0.5, 0.5, 0.5], ["Zn", "8c", 0.25, 0.25, 0.25]], "relaxed_in": "r²SCAN", "starting_structure": "a measured one from the Crystallography Open Database", "slab": {"atoms": 16, "thickness_A": 14.1, "surface_cell": {"a": 4.31, "b": 4.31, "gamma": 120.0}}}, "ground_state": {"method": "r²SCAN", "program": "dft", "energy_above_hull_meV_per_atom": 15, "magnetic_order": "none"}, "notes_on_the_results": {"notes": ["Another cut of this face gives 1.18 J/m².", "The remaining notes are on the crystal's structure and ground state.", "The crystal lies 15 meV per atom above another structure of this formula, one from Alexandria in space group I-4m2."]}, "run_times": {"this_property": ["The learned potential PET-OMat, first guess at the structure, which DFT may not use (4 atoms): 9 s on 4 vCPUs (AMD EPYC).", "The learned potential PET-OMat, screening and relaxations of candidate slabs, 3 runs (at most 112 atoms): from 39 s (1 face) to 2.4 min (8 faces) on 16 vCPUs (AMD EPYC), summing to 3.8 min.", "r²SCAN relaxation in a fixed cell, 4 runs (cell with vacuum): from 14 s (16 atoms, 81 k-points, 4 steps) to 60 s (40 atoms, 45 k-points, 4 steps) on 16 vCPUs (AMD EPYC), summing to 2.5 min.", "r²SCAN single point, 5 runs: from 28 s (8 atoms, 2,002 k-points) to 79 s (40 atoms, 91 k-points, cell with vacuum) on 16 vCPUs (AMD EPYC), summing to 3.9 min.", "r²SCAN single point, 3 runs: from 24 s (4 atoms, 3,211 k-points) to 43 s (4 atoms, 3,627 k-points) on 4 vCPUs (AMD EPYC), summing to 1.7 min.", "Together these used 2.8 vCPU-hours.", "These runs were for 4 cuts of its faces together."]}}